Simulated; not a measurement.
{"formula": "CsInPu2Cl8", "space_group": "P2/m", "property": "magnetic ground state among collinear orders", "method": {"name": "r²SCAN+U (U = 1 eV on Pu)", "program": "dft", "known_error": "Our tests don't give its error for the magnetic order of a compound of Np or Pu, and it can choose the wrong order, or give one to a crystal that really has none."}, "notes": ["The moments are spins alone, and a site's is that within a sphere whose radius is about 0.4 of its atom's shortest bond.", "The values with spin–orbit coupling rest on a further run, with no atom moved and the spins started along c. All the others leave it out. A small change in an actinide's spin doesn't show that the coupling matters little.", "The moments on plutonium are the spins alone, without the orbital moment, which opposes the spin and is usually as large or larger. The real moments on plutonium, and their order, may be quite different, or they may vanish. With five 5f electrons plutonium's real moment is about 1 μB at most, and with six it is zero, so a larger spin here doesn't mean a larger real moment.", "With spin–orbit coupling a gap in r²SCAN+U is usually too narrow, so it needn't be nearer the real one than the gap without."], "caution": "Some of these results are doubtful; see the notes after them.", "structure": {"cell": {"a": 6.362, "b": 8.666, "c": 7.852, "beta": 90.45}, "sites": [["Cs", "1a", 0, 0, 0], ["In", "1b", 0, 0.5, 0], ["Pu", "2l", 0.5, 0.2542, 0.5], ["Cl", "2m", 0.2682, 0, 0.6132], ["Cl", "2n", 0.2625, 0.5, 0.6237], ["Cl", "4o", 0.2824, 0.2682, 0.2085]], "relaxed_in": "r²SCAN+U (U = 1 eV on Pu)", "starting_structure": "a calculated one from the Alexandria database"}, "values": {"magnetic_order": "antiferromagnetic", "kind_of_order_is_decided_in_this_method": true, "net_moment_μB_per_formula_unit": 0.0, "site_moments_μB": {"Pu": [4.7, -4.7]}, "with_spin_orbit": {"sizes_of_spin_moments_μB": {"Pu": 4.53}}, "without_it_on_the_same_k_points": {"sizes_of_spin_moments_μB": {"Pu": 4.7}}, "list_of_orders": [{"order": "the ground state's order (spins opposed in all of the Pu–Pu pairs at 4.26 Å, all at 4.41 Å, all at 6.36 Å and all at 7.85 Å)", "energy_meV_per_magnetic_atom": -1.0}, {"order": "spins opposed in all of the Pu–Pu pairs at 4.26 Å, all at 4.41 Å, all at 6.36 Å and none at 7.85 Å", "energy_meV_per_magnetic_atom": -0.9}, {"order": "spins opposed in all of the Pu–Pu pairs at 4.26 Å, all at 4.41 Å, none at 6.36 Å and none at 7.85 Å", "energy_meV_per_magnetic_atom": -0.7}, {"order": "spins opposed in all of the Pu–Pu pairs at 4.26 Å, none at 4.41 Å, all at 6.36 Å and all at 7.85 Å", "energy_meV_per_magnetic_atom": -0.7}, {"order": "parallel spins", "energy_meV_per_magnetic_atom": 0}]}, "ground_state": {"method": "r²SCAN+U", "program": "dft", "energy_above_hull_meV_per_atom": 73}, "notes_on_the_results": {"notes": ["By their coarse meshes of k-points, the list's energies can be several meV off.", "Spins are opposed in all of the Pu–Pu pairs at 4.26 Å and in all at 4.41 Å.", "This is the lowest state found from 21 collinear starts. The list's distances and energies, per Pu, are from rougher runs with fewer k-points, on the structure relaxed from parallel spins. With the full k-points, and relaxed only where that promised a gain, this state lies 0.9 meV per Pu below parallel spins. Relaxing this order promised next to no gain, so its structure is the one to which the parallel start relaxed. The list leaves out further states, from −0.7 up.", "The electrons with a U may settle in several states, and this is the lowest that a search found in this cell."]}}